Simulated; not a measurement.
{"formula": "Rb2Pb3I8", "space_group": "C2/m", "property": "phonon spectrum", "method": {"name": "harmonic phonons by finite displacements in r²SCAN+rVV10", "program": "The DFT code for the forces and phonopy 4.13 for the interpolation, with our own scripts for the force constants and sums", "known_error": "In our tests of r²SCAN on insulators without moments, the highest optical frequency at Γ, without any longitudinal shift, was typically 1.3% from the measured one (91 crystals) and the entropy at 298 K 1.2% (62), with nine in ten within about 6 and 4%, but one soft polar mode was 30% too low."}, "notes": ["The force constants are from frozen waves at 6 distinct wavevectors, on a superlattice that is at least 16 Å across.", "The LO–TO splitting is from Born charges and ε∞ found by perturbation theory with r²SCAN.", "The optical frequencies at Γ are without the shift of the longitudinal modes.", "The sums over the modes are given whether or not the crystal survives to each temperature, and leave out anharmonicity and thermal expansion.", "An instability between the calculated wavevectors could be missed, as could a weak one to a uniform strain.", "The Debye temperature is that of a Debye spectrum with the same mean frequency, and can lie far from the usual one, which rests on the sound waves.", "Wavevectors q are in the reciprocal axes of the conventional cell.", "The vibrations are calculated without spin–orbit coupling, which can shift them with such heavy atoms.", "The remaining notes are on the crystal's structure and ground state.", "Without spin–orbit coupling, the gap in r²SCAN+rVV10 of a halide of Tl or Pb is typically about 10% too narrow.", "With spin–orbit coupling a gap in r²SCAN+rVV10 is usually too narrow, so it needn't be nearer the real one than the gap without."], "caution": "Some of these results are doubtful; see the notes after them.", "values": {"has_imaginary_modes": false, "highest_frequency_cm-1": 125, "optical_frequencies_at_gamma_cm-1": [20, 21, 21, 27, 31, 33, 35, 40, 41, 41, 47, 51, 53, 54, 59, 62, 65, 66, 67, 69, 72, 75, 75, 79, 80, 84, 86, 88, 90, 90, 91, 92, 96, 100, 105, 110], "highest_longitudinal_frequency_at_gamma_cm-1": 125, "frequencies_at_zone_boundary_cm-1": {"q = (1, 0, 0)": [9, 14, 16, 21, 25, 25, 28, 30, 34, 35, 37, 38, 41, 44, 49, 53, 53, 58, 59, 63, 67, 67, 74, 75, 76, 76, 78, 79, 80, 84, 88, 90, 90, 91, 93, 102, 104, 112, 123], "q = (1/2, 1/2, 1/2)": [9, 17, 18, 22, 23, 26, 27, 28, 31, 33, 37, 40, 44, 46, 47, 57, 58, 59, 62, 66, 67, 70, 71, 73, 76, 78, 78, 81, 83, 86, 88, 91, 92, 96, 98, 100, 102, 105, 109], "q = (1/2, 1/2, 0)": [12, 13, 15, 20, 24, 28, 29, 31, 31, 33, 33, 37, 45, 46, 50, 57, 59, 62, 62, 64, 65, 70, 72, 74, 76, 76, 77, 81, 83, 88, 89, 93, 93, 95, 99, 99, 101, 109, 109], "q = (1, 0, 1/2)": [12, 14, 15, 19, 21, 22, 24, 28, 32, 33, 35, 42, 45, 46, 47, 53, 53, 61, 61, 62, 65, 71, 72, 75, 76, 76, 77, 79, 87, 88, 89, 90, 92, 93, 98, 101, 102, 111, 112], "q = (0, 0, 1/2)": [13, 16, 17, 21, 22, 25, 25, 30, 31, 35, 35, 40, 43, 44, 50, 53, 53, 62, 62, 63, 66, 68, 69, 71, 76, 76, 82, 83, 83, 87, 89, 92, 93, 96, 99, 100, 101, 107, 109]}, "dispersion_cm-1": {"(ζ, 0, 0)": {"ζ = 0": [0, 0, 0, 20, 21, 21, 27, 31, 33, 35, 40, 41, 41, 47, 51, 53, 54, 59, 62, 65, 66, 67, 69, 72, 75, 75, 79, 80, 86, 87, 90, 90, 91, 92, 92, 96, 101, 105, 125], "ζ = 1/2*": [2, 11, 16, 19, 24, 25, 26, 29, 31, 36, 36, 42, 42, 46, 47, 52, 54, 59, 62, 64, 66, 67, 72, 74, 75, 76, 78, 80, 81, 87, 90, 90, 91, 91, 92, 100, 102, 108, 124], "ζ = 1": [9, 14, 16, 21, 25, 25, 28, 30, 34, 35, 37, 38, 41, 44, 49, 53, 53, 58, 59, 63, 67, 67, 74, 75, 76, 76, 78, 79, 80, 84, 88, 90, 90, 91, 93, 102, 104, 112, 123]}, "(0, ζ, 0)": {"ζ = 0": [0, 0, 0, 20, 21, 21, 27, 31, 33, 35, 40, 41, 41, 47, 51, 53, 59, 62, 63, 65, 66, 68, 69, 72, 75, 79, 80, 84, 84, 86, 88, 90, 91, 92, 96, 100, 105, 110, 115], "ζ = 1/2*": [10, 13, 16, 21, 23, 26, 29, 30, 31, 35, 37, 39, 41, 46, 49, 56, 59, 60, 62, 65, 69, 69, 71, 72, 75, 78, 78, 83, 83, 85, 91, 93, 94, 95, 99, 100, 102, 106, 110], "ζ = 1": [9, 14, 16, 21, 25, 25, 28, 30, 34, 35, 37, 38, 41, 44, 49, 53, 53, 58, 59, 63, 67, 67, 74, 75, 76, 76, 78, 79, 80, 84, 88, 90, 90, 91, 93, 102, 104, 112, 123]}, "(0, 0, ζ)": {"ζ = 0": [0, 0, 0, 20, 21, 21, 27, 31, 33, 36, 40, 41, 42, 47, 51, 53, 54, 59, 62, 66, 67, 69, 72, 75, 75, 78, 79, 80, 86, 87, 90, 90, 91, 92, 96, 97, 105, 110, 118], "ζ = 1/4*": [9, 10, 17, 20, 24, 25, 27, 27, 33, 35, 38, 39, 43, 44, 49, 52, 54, 63, 63, 64, 68, 68, 69, 71, 76, 78, 79, 84, 85, 88, 88, 89, 92, 95, 96, 99, 105, 108, 114], "ζ = 1/2": [13, 16, 17, 21, 22, 25, 25, 30, 31, 35, 35, 40, 43, 44, 50, 53, 53, 62, 62, 63, 66, 68, 69, 71, 76, 76, 82, 83, 83, 87, 89, 92, 93, 96, 99, 100, 101, 107, 109]}}, "density_of_states": {"bin_width_cm-1": 10, "percent_of_modes": [1, 8, 11, 10, 8, 6, 12, 13, 10, 11, 7, 2, 0]}, "mean_frequency_cm-1": 61, "mean_frequency_by_element_cm-1": {"Rb": 65, "Pb": 59, "I": 61}, "debye_temperature_of_the_mean_frequency_K": 118, "widest_gap_cm-1": 0, "zero_point_energy_meV_per_atom": 11.4, "vibrational_free_energy_meV_per_atom": {"50 K": 7, "100 K": -6, "200 K": -50, "298 K": -105, "600 K": -321, "1000 K": -668}, "vibrational_entropy_J_per_K_mol_atoms": {"50 K": 18.1, "100 K": 32.9, "200 K": 49.5, "298 K": 59.3, "600 K": 76.7, "1000 K": 89.4}, "isochoric_heat_capacity_J_per_K_mol_atoms": {"50 K": 18.9, "100 K": 23.1, "200 K": 24.5, "298 K": 24.7, "600 K": 24.9, "1000 K": 24.9}, "isochoric_specific_heat_at_298_K_J_per_g_K": 0.178, "mean_on_site_force_constant_N_per_m": {"Rb": 24, "Pb": 55, "I": 34}, "rms_displacement_along_one_axis_at_298_K_Å": null, "rms_displacement_along_one_axis_at_0_K_Å": null, "rms_displacement_by_axis_at_298_K_Å": null}, "structure": {"cell": {"a": 17.655, "b": 9.214, "c": 8.102, "beta": 107.27}, "sites": [["Rb", "4i", 0.2566, 0, 0.83], ["Pb", "2a", 0, 0, 0], ["Pb", "4h", 0, 0.2577, 0.5], ["I", "4i", 0.112, 0, 0.398], ["I", "4i", 0.3834, 0, 0.554], ["I", "8j", 0.107, 0.2461, 0.8988]], "relaxed_in": "r²SCAN+rVV10", "starting_structure": "a calculated one from the Alexandria database"}, "ground_state": {"method": "r²SCAN+rVV10", "program": "dft", "energy_above_hull_meV_per_atom": 42, "magnetic_order": "none"}, "notes_on_the_results": {"notes": ["No mode is imaginary at the wavevectors that were calculated. Between them the interpolation dips to 4i cm⁻¹ in a few modes, which is probably its own error. Calculated directly at q = (0, 1/4, 0), where it gave 4i, the lowest mode is 3 cm⁻¹. The interpolation dips at q = (1/2, 0, −1/8) too, where there is no direct result.", "The zone's boundary is listed only where a wave doubles the cell. The softest mode there has 57% of its kinetic energy on I and 42% on Pb, and moves the atoms mostly along b.", "The spectrum has no gap wider than 6 cm⁻¹.", "The displacements are unsettled and may be far off, and the sums at 50 to 200 K are less sure than the rest, since they rest on the longest waves, which the interpolation makes too soft.", "The dispersion's lines are in the reciprocal axes of the conventional cell, and run from Γ up to the wave that doubles the primitive cell. A point with * is interpolated, which is least sure for the lowest branches, and can make a real mode imaginary. At ζ = 0 the longitudinal modes have their shift for that direction. Here the interpolation may well make the lowest modes too soft."]}, "run_times": {"this_property": ["r²SCAN+rVV10 single point, 118 runs: from 7 s (13 atoms, 48 k-points) to 2.9 min (104 atoms, 6 k-points) on 16 vCPUs, summing to 63 min.", "r²SCAN DFPT permittivity and Born charges with their ground state (13 atoms, 24 k-points, further k-points of its own for the field's response): 62 s on 16 vCPUs (Intel Xeon).", "phonopy, phonon spectrum and thermal properties from given force constants (13 atoms): 3 s on 4 vCPUs (AMD EPYC).", "phonopy, phonon density of states from given force constants (13 atoms): 2 s on 4 vCPUs (AMD EPYC).", "phonopy, phonon dispersion from given force constants (13 atoms): 2 s on 4 vCPUs (AMD EPYC).", "Together these used 17 vCPU-hours."]}}